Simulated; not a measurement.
{"formula": "Sc3Ga5O12", "space_group": "Ia-3d", "property": "lattice thermal conductivity", "of": {"temperature_K": 600}, "method": {"name": "the phonons' Boltzmann equation with three-phonon, four-phonon and isotope scattering, and wave-like tunnelling between branches, on forces from r²SCAN", "program": "The DFT code, phono3py 4.13 and FourPhonon 1.3, with our own scripts for the force constants", "known_error": "In our tests near 300 K, some in PBEsol, crystals that were too anharmonic for this method or had imaginary modes came out at 0.3 to 4 times the measured value."}, "notes": ["The crystal is taken as perfectly ordered, and any mixing of its elements on one kind of site, as in a solid solution, would usually lower the conductivity, and greatly if their masses differ widely.", "An element's sites are numbered in the order in which the structure lists them.", "Wavevectors q are in the reciprocal axes of the conventional cell.", "The remaining notes are on the crystal's structure and ground state.", "The gap in r²SCAN is typically 20 to 30% too narrow, by our tests."], "caution": "Some of these results are doubtful; see the notes after them.", "structure": {"cell": {"a": 11.95}, "sites": [["Sc", "24c", 0.125, 0, 0.25], ["Ga", "16a", 0, 0, 0], ["Ga", "24d", 0.375, 0, 0.25], ["O", "96h", 0.0242, 0.0596, 0.6519]], "relaxed_in": "r²SCAN", "starting_structure": "a calculated one from the Alexandria database"}, "values": {"conductivity_W_per_m_K": null}, "ground_state": {"method": "r²SCAN", "program": "dft", "energy_above_hull_meV_per_atom": 51, "magnetic_order": "none"}, "notes_on_the_results": {"notes": ["The conductivity isn't settled, since at 600 K the calculated widths of its phonons are on average 9.8% of their frequencies, and we trust this perturbation theory only up to 8%. The fitted force constants give no imaginary phonon.", "The solution itself came to 1.88 W/(m K), as a mean over directions. That and the figures below may be far off, and count as no values. In our tests, crystals that were too anharmonic mostly came out at 0.4 to 0.9 times their measured conductivities, but CuI at 4 times. The force constants were fitted to the forces in 18 randomly displaced supercells, with Born charges found by perturbation theory with r²SCAN.", "The heat capacity is 3.58 MJ/(m³ K). In displacements as large as classical thermal motion's, the cubic forces are 21% of the harmonic ones. The strongest bonds set that figure, which says little of a loosely held atom. Over all the modes, most of which carry little heat, the phonons' widths are on average 9.8% of their frequencies. Four-phonon collisions make 11% of the scattering of those that carry the heat.", "Half of the heat is carried by phonons below 58 cm⁻¹, and nine tenths below 287, in a spectrum that reaches 794. Half is carried by free paths of over 7.0 nm, in modes that hold 0.35% of the heat capacity. Half is carried by phonons that are faster than 3.5 km/s, and half by those that live longer than 1.4 ps. These medians follow whichever modes still carry the heat, so more scattering can raise them.", "By frequency, in steps of 50 cm⁻¹ from zero, the shares of the heat are 30, 41, 10, 5, 3, 1, 2, 1 and 3%, with 4% above 450. By branch, counted from the lowest at each wavevector, the first 6 carry 23, 31, 11, 2, 1 and 1%, and the other 234 together 31%.", "These are the 8 modes with the largest shares of the heat on this mesh of 125 wavevectors, each with its number of equivalent wavevectors, its frequency, speed and lifetime, and their joint share: branch 2 at q = (1/5, 1/5, 0), ×12, 33 cm⁻¹, 4.1 km/s, 6.3 ps, 14.1%; branch 1 at q = (1/5, 1/5, 0), ×12, 30 cm⁻¹, 3.6 km/s, 5.7 ps, 10.1%; branch 2 at q = (2/5, 1/5, 1/5), ×24, 54 cm⁻¹, 3.7 km/s, 3.0 ps, 8.4%; branch 3 at q = (1/5, 1/5, 0), ×12, 59 cm⁻¹, 7.2 km/s, 1.1 ps, 8.0%; branch 1 at q = (2/5, 1/5, 1/5), ×24, 51 cm⁻¹, 3.4 km/s, 2.2 ps, 5.0%; branch 1 at q = (2/5, 0, 0), ×6, 45 cm⁻¹, 3.7 km/s, 3.8 ps, 3.0%; branch 2 at q = (2/5, 0, 0), ×6, 45 cm⁻¹, 3.7 km/s, 3.8 ps, 3.0%; branch 3 at q = (2/5, 0, 0), ×6, 77 cm⁻¹, 5.5 km/s, 1.2 ps, 2.2%. The modes nearest Γ also stand for the longer waves that the mesh misses, so their shares, and those of the lowest frequencies, depend on the mesh.", "It would be 5% higher without four-phonon scattering, 7% higher with one isotope of each element, and the same by relaxation times. Tunnelling between modes gives 67% of it, or 1.3 W/(m K), which is left out of the shares of the heat above. Our own correction for the longest sound waves, which phono3py's mesh samples poorly, gives 6% of the conductivity. In grains of 100 nm, whose walls scatter every phonon, it is 1.82 W/(m K), or 97% as much. That includes 1.3 W/(m K) of tunnelling, which was calculated again with the walls' scattering added to the modes' widths. Of the heat in those grains, tunnelling aside, half is carried below 61 cm⁻¹ and nine tenths below 317, and the lowest three branches carry 62%. Tunnelling isn't calculated again for the mean values without four-phonon scattering and with one isotope of each element, but is held at 1.3 W/(m K).", "By the fitted force constants, the lowest optical mode at Γ is 87 cm⁻¹, with 66% of its kinetic energy on Ga (43% on Ga2 and 23% on Ga1) and 28% on O; and the lowest mode of the waves that double the cell, at H, is 54 cm⁻¹, with 76% of its kinetic energy on O and 22% on Ga (22% on Ga2). A mode can be low because its atoms are heavy, so these shares needn't show which atom is held most loosely.", "At 600 K its phonons are strongly damped. Heat then also shifts their frequencies, which is left out, and can change the value by a third or more.", "A separate calculation of its harmonic spectrum, by frozen waves, found no imaginary mode at its own wavevectors."]}, "run_times": {"this_property": ["Drawing of randomly displaced supercells: 6 s on 4 vCPUs (Intel Xeon).", "r²SCAN single point, 10 runs: from 3 s (320 atoms, 1 k-point) to 5 s (400 atoms, 2 k-points) on one H100 GPU, summing to 41 s.", "r²SCAN single point, 10 runs: from 72 s (240 atoms, 2 k-points) to 6.9 min (400 atoms, 1 k-point) on 4 vCPUs, summing to 30 min.", "r²SCAN single point, 2 runs (400 atoms, 2 k-points): 1.8 to 3.9 min each on 16 vCPUs.", "r²SCAN DFPT permittivity and Born charges with their ground state (80 atoms, 3×3×3 k-mesh, further k-points of its own for the field's response): 5 s on one H100 GPU.", "phono3py and FourPhonon, phonon Boltzmann transport with three-phonon scattering and randomly sampled four-phonon processes, after a fit of force constants to given forces (80 atoms, 125 three-phonon q-points): 13 min on 32 vCPUs (Intel Xeon).", "Together these used 10 vCPU-hours and 46 s of an H100."]}}